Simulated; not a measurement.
{"formula": "MnB2O4", "space_group": "C2/c", "property": "effective masses", "method": {"name": "r²SCAN+U without spin–orbit coupling or phonons, as the bare bands' conductivity masses, averaged over each edge's carriers at 300 K", "program": "The DFT code and BoltzTraP2 26.3.1"}, "notes": ["A carrier's mass is the harmonic mean over directions.", "The distance to the next band is the least at one k-point, among the states within 0.1 eV of the edge.", "The moments are held in their order, which a real crystal may have lost at 300 K. Another order, even of nearly the same energy, can halve or double a heavy mass.", "Values are capped at 50 mₑ. A heavier mass is only rough, and the interpolation's noise can make it far too light.", "These masses can depend strongly on the U, and with the same U two codes differed by a quarter in one of our tests. Real carriers in such a crystal may hop as small polarons, which are left out.", "The remaining notes are on the crystal's structure and ground state.", "In our tests on oxides of divalent Mn or Ni, the gap in r²SCAN with a U was mostly too narrow, by up to 1.8 eV.", "r²SCAN+U can choose the wrong magnetic order, or give one to a crystal that really has none."], "caution": "Some of these results are doubtful; see the notes after them.", "values": {"electron_mass_mₑ": 11, "electron_masses_by_direction_mₑ": {"at 16° from [10−1]": 6.7, "at 25° from [101]": 9.5, "along b": "over 50"}, "electron_density_of_states_mass_mₑ": 14, "effective_density_of_conduction_states_at_300_K_per_cm3": 1.3e+21, "distance_to_the_next_conduction_band_of_its_spin_eV": 0.0, "hole_mass_mₑ": 3.9, "hole_masses_by_direction_mₑ": {"along b": 2.3, "at 2° from [10−1]": 4.6, "at 23° from the normal to the ab plane": 8.2}, "hole_density_of_states_mass_mₑ": 3.6, "effective_density_of_valence_states_at_300_K_per_cm3": 1.7e+20, "distance_to_the_next_valence_band_of_its_spin_eV": 0.0}, "structure": {"cell": {"a": 9.625, "b": 5.806, "c": 4.451, "beta": 108.15}, "sites": [["Mn", "4e", 0, 0.1756, 0.25], ["B", "8f", 0.1921, 0.392, 0.886], ["O", "8f", 0.145, 0.422, 0.5471], ["O", "8f", 0.1466, 0.1574, 0.971]], "relaxed_in": "r²SCAN+U (U = 1.7 eV on Mn)", "starting_structure": "a calculated one from the Open Quantum Materials Database"}, "ground_state": {"method": "r²SCAN+U", "program": "dft", "energy_above_hull_meV_per_atom": 27, "magnetic_order": "antiferromagnetic"}, "notes_on_the_results": {"notes": ["Electrons: 6.73 mₑ at 16° from [10−1], 9.50 at 25° from [101] and 68 along b, with a harmonic mean of 11.2. Their density-of-states mass, with all bands and valleys, is 14.2 mₑ. At the edge's own wavevector, the next band of its spin lies 0.13 eV higher. Among the states within 0.1 eV of the edge, that vertical distance falls to zero.", "The magnetic cell is twice as large as the crystal's primitive cell. That folds the bands, so the next band can be the same one, brought from another wavevector.", "The remaining notes are on the crystal's structure and ground state.", "Another structure of this formula, one from the Materials Project in space group P2_1/c, lies 7 meV per atom below the crystal."], "on_the_method": {"known_error": "We have no test on magnets or on bands as narrow as its electrons' and holes', whose masses depend strongly on the functional and the U, and whose real carriers often hop as small polarons."}}, "run_times": {"this_property": ["r²SCAN+U single point with band energies, 6 runs (28 atoms, 160 k-points, spin-polarised): from 24 s (bands at 1 k-point) to 94 s (bands at 294 k-points) on 16 vCPUs, summing to 4.4 min.", "BoltzTraP2, band interpolation and Boltzmann transport (28 atoms, 18 bands, 409 irreducible k-points): 9 s on 4 vCPUs (AMD EPYC).", "Together these used 72 vCPU-minutes."]}}